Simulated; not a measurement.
{"formula": "Ir2ZnIn", "space_group": "P4/mmm", "property": "Mössbauer parameters", "of": {"nucleus": "193Ir"}, "method": {"name": "r²SCAN", "program": "dft", "known_error": "These runs use's own PAW data, which differ from the ground state's."}, "notes": ["Spin–orbit coupling is left out, which can move the gradients at and beside Ir and In. In our tests it moved some heavy elements' by next to nothing, and Bi's in Bi₂Se₃ by over half."], "values": {"sites": {"Ir": {"isomer_shift_mm_per_s": -1.43, "quadrupole_splitting_mm_per_s": 0.07, "Vzz_1e21_V_per_m2": 0.43, "asymmetry": 0, "Vzz_axis": "along c (towards a neighbouring Ir)"}}}, "structure": {"cell": {"a": 3.117, "c": 6.219}, "sites": [["Ir", "2g", 0, 0, 0.2317], ["Zn", "1c", 0.5, 0.5, 0], ["In", "1d", 0.5, 0.5, 0.5]], "relaxed_in": "r²SCAN", "starting_structure": "a calculated one from the Alexandria database"}, "ground_state": {"method": "r²SCAN", "program": "dft", "energy_above_hull_meV_per_atom": 51, "magnetic_order": "none"}, "notes_on_the_results": {"notes": ["The parameters are for atoms at rest. Velocities are for the γ ray of 73 keV. The splitting has the sign of eQVzz, for the ground level's tabulated quadrupole moment Q of +751 mb (Stone, IAEA, INDC(NDS)-0833, 2021).", "At Ir, a coarser mesh of k-points changes the quadrupole splitting by 0.01 mm/s.", "By Löwdin's projections in the DFT code, Ir's d orbitals hold 8.35 electrons, and dxy + dx²−y² − (dxz + dyz)/2 − dz² is +0.01, with z along the axis of Vzz. These counts move charge from anions to cations, so they compare only between sites with like neighbours, and to about 0.03 electron. A positive imbalance makes Vzz more positive, but uneven p orbitals, which aren't counted, often outweigh it.", "The isomer shift is against Ir metal, from the density at the nucleus by a straight line that is fitted to the measured shifts of 7 sites. So few sites make the known error itself unsure, and five of them are complex ions, which we calculated in salts of our own choice."]}, "run_times": {"this_property": ["r²SCAN single point with electric field gradients (4 atoms, 16,250 k-points): 59 s on 4 vCPUs (Intel Xeon).", "r²SCAN single point with electric field gradients on a coarser k-mesh as a check (4 atoms, 6,084 k-points): 20 s on 4 vCPUs (Intel Xeon).", "r²SCAN single point (4 atoms, 3,388 k-points): 18 s on 4 vCPUs (AMD EPYC).", "Together these used 6.5 vCPU-minutes."]}}